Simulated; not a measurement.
{"formula": "Cu3AsSe4", "space_group": "I-42m", "property": "dilute substitutional solute", "of": {"solute": "Au"}, "method": {"name": "r²SCAN supercell, relaxed in a fixed cell and corrected for its strain", "program": "dft", "known_error": "In pure non-magnetic metals, plain r²SCAN missed 22 measured heats of solution by 0.13 eV on average and up to 0.5, 32 changes of volume by 0.6 Å³ and up to 3.8, with transition metals' the worst, and 18 bindings with a vacancy by 0.07 eV and up to 0.2, and all three heats at saturation were 0.3 to 0.7 eV too high; no compound was checked."}, "notes": ["One atom of Au took the place of one of As or Cu or Se in a supercell of 48 atoms that repeats every 10.4 Å, and the atoms were relaxed in the fixed cell. Each of four unlike sites was calculated.", "An element's sites are numbered in the order in which the structure lists them.", "The remaining notes are on the crystal's structure and ground state.", "r²SCAN puts Cu's and Ag's filled d levels too high, so such a compound's gap is typically 0.6 to 1.1 eV too narrow, and can close."], "caution": "The crystal's structure or ground state is in some doubt; see the notes after the results.", "structure": {"cell": {"a": 5.566, "c": 11.049}, "sites": [["Cu", "2a", 0, 0, 0], ["Cu", "4d", 0, 0.5, 0.25], ["As", "2b", 0, 0, 0.5], ["Se", "8i", 0.2462, 0.2462, 0.1289]], "relaxed_in": "r²SCAN", "starting_structure": "a calculated one from the Materials Project"}, "values": {"replaces": "As", "heat_of_solution_from_its_element_eV": 0.23, "chemical_potential_of_the_replaced_atom_for_that_heat_from_its_element_eV": -0.28, "heat_of_solution_at_saturation_eV": 0.45, "change_of_volume_Å3_per_solute_atom": -1.3}, "ground_state": {"method": "r²SCAN", "program": "dft", "energy_above_hull_meV_per_atom": 0, "magnetic_order": "none"}, "notes_on_the_results": {"notes": ["Its heat of solution on As is 0.23 eV, counted from fcc Au (space group Fm-3m). That is for the growth of the host that favours the solute most, with a chemical potential, counted from the element at 0 K, of −0.28 eV for As, in equilibrium with solid As₂Se₃ from the Materials Project and solid CuSe from our own calculations. The heat would be 0.37 eV on Cu1, 0.53 eV on Cu2 and 1.11 eV on Se, in the growth that favours each. So those differences needn't be site preferences. The Au prefers the site of As to that of Cu1 by 0.14 eV where the host is grown poorest in As or Cu or Se. At saturation the heat on As is 0.45 eV, with chemical potentials, counted from the elements at 0 K, of −0.07 eV for Au and −0.13 eV for As, in equilibrium with solid CuSe from our own calculations and solid AuSe from the Materials Project. That heat depends on how stable solid CuSe really is, for which only a predicted structure was used. The higher the heat at saturation, the less dissolves.", "With the Au on As, relaxing moves the nearest atoms: 4 Se by 0.07 Å outwards on average. The Au ends 0.02 Å off the site, and as nearest neighbours has 4 Se at 2.52 Å. By the cell's stress and the host's bulk modulus, each atom of Au would shrink the crystal by 1.3 Å³, or 6% of a mean atom's volume. This state has no moments, and no run started with one on the solute.", "On Cu1 the Au would change the volume by +9.9 Å³, and has 4 Se at 2.56 Å. On Cu2 it would change the volume by +11.0 Å³, and has 4 Se at 2.54 Å. On Se it would change the volume by +2.6 Å³, and has 1 As at 2.50 Å and 3 Cu at 2.61 Å.", "No site between the atoms was calculated. Each cell was relaxed again after the Au had been pushed 0.3 Å off its place, so that no symmetry could hold it. That gained no more than 0.02 eV. A lower form may still have been missed. Zero-point motion and the entropy of vibrations are left out.", "The remaining notes are on the crystal's structure and ground state.", "Learned potentials relaxed some other structures of this formula and put them higher, and DFT didn't calculate them, so one may still be lower."]}, "run_times": {"this_property": ["Choice of a supercell: 4 s on 16 vCPUs (AMD EPYC).", "r²SCAN single point (8 atoms, 1,050 k-points): 56 s on 16 vCPUs (AMD EPYC).", "r²SCAN single point, 10 runs: from 44 s (8 atoms, 1,050 k-points) to 5.3 min (48 atoms, 175 k-points) on 16 vCPUs (AMD EPYC), summing to 31 min.", "r²SCAN relaxation in a fixed cell, 12 runs (48 atoms, 3×3×3 k-mesh): from 94 s (4 steps) to 2.4 min (6 steps) on 16 vCPUs, summing to 23 min.", "Together these used 15 vCPU-hours.", "Its runs, timed or not, include those on the perfect crystal, but not any shared ones behind its elements' energies and its competing phases."]}}